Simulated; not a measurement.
{"material": "amorphous SiSnO₄ on 4H-SiC", "family": "amorphous insulators on GaN and silicon carbide", "design": {"channel": "4H-SiC", "host": "Si", "guest": "Sn", "share": 0.5, "nitrogen": 0}, "what": "one periodic stack of amorphous SiSnO₄ and 4H-SiC(0001), with two interfaces", "formula": "Sn18C120H24O84Si138", "method": "Quenched from the melt with the learned potential PET-MAD, and partly relaxed in r²SCAN with the channel's inner planes held. The barriers use this stack's line-up, HSE06 edges for the channel, and dielectric-dependent PBE0 edges for the vibrating glass. The channel is two mirrored halves, whose backs are capped with hydrogen and face each other across a gap.", "check_against_measurements": {"summary": "Barriers for holes were compared with 18 photoemission values from three groups, mostly of simple oxides on GaN. A change of insulator within one group's values was 0.63 eV off, against 1.03 eV for predicting no change, but among the metal oxides alone it was hardly better than predicting no change. Barriers for electrons failed the same check (1.6 eV off, no better than no change), and oxynitrides, the interface's own dipole and the other properties are unchecked.", "properties": {"barrier for holes": {"bar": "missed, with an error in a change of 0.63 eV, where 0.5 was allowed and predicting no change gives 1.03", "least_change_taken_as_resolved": "0.65 eV"}}, "failed": {"barrier for electrons": "an error in a change of 1.63 eV, against a bar of 0.50 and 1.60 for predicting no change"}}, "known_limit": "Against 12 measured cases on GaN and SiC, ten of this method's conduction edges were within about 0.8 eV, as often high as low. MgO's was about 3 eV too low, and that of an oxide of Al and Ti 1.5 eV too high. So a change in the barrier for electrons between insulators was no better than predicting none.", "caveats": ["By our own rule, a cell is partly crystallised if its cations' strongest Bragg peak is over half a perfect crystal's. Glassy ones have 0.15 to 0.4 of it, and some lie between.", "The hybrid's gaps of these glasses can miss those of real films by about 2 eV either way. Silica's is 9.9 eV against a measured 8.9 (Afanas'ev and Stesmans, 2000), and MgO's barriers on GaN are 2.3 eV for holes and 0.1 for electrons, against a measured 1.2 and 2.8 (Supardan and colleagues, 2019)."], "against_photoemission": "This very pair wasn't compared. In the check's SiO₂ on 4H-SiC, the insulator's conduction edge over the channel's valence edge is 0.13 eV above one group's measured value, and the barrier for holes is 0.88 eV above one group's measured value. This design may miss by another amount.", "quench_ps": 13.8, "partly_crystallised": false, "strongest_bragg_peak_of_the_cations": 0.22, "barriers_ev": {"electrons": -0.052, "holes": 2.474}, "r2scan_gap_at_one_k_point_ev": 2.252, "largest_force_left_ev_angstrom": 0.102, "structure_from_learned_potential": {"lattice_angstrom": [[9.228, 5.328, 0.0], [-9.228, 5.328, 0.0], [0.0, 0.0, 47.949]], "sites_fractional": [["Si", 0.004, 0.5022, 0.571], ["Si", 0.1658, 0.8305, 0.571], ["Si", 0.0006, 0.0, 0.5727], ["Si", 0.1592, 0.3314, 0.5728], ["Si", 0.3303, 0.667, 0.5707], ["Si", 0.3303, 0.1651, 0.5716], ["Si", 0.4943, 0.4997, 0.5703], ["Si", 0.6645, 0.8266, 0.5726], ["Si", 0.5016, 0.0018, 0.5719], ["Si", 0.6687, 0.3371, 0.5698], ["Si", 0.8307, 0.6588, 0.5715], ["Si", 0.8316, 0.1671, 0.5723], ["C", 0.1666, 0.6677, 0.5568], ["C", 0.3326, 0.9993, 0.5588], ["C", 0.1655, 0.1665, 0.5588], ["C", 0.3275, 0.4983, 0.5583], ["C", 0.501, 0.8337, 0.5592], ["C", 0.4973, 0.3325, 0.5586], ["C", 0.6658, 0.6635, 0.558], ["C", 0.8315, 0.9974, 0.56], ["C", 0.6658, 0.1676, 0.5584], ["C", 0.836, 0.4987, 0.5573], ["C", 0.9979, 0.8313, 0.5596], ["C", 0.9965, 0.3325, 0.5581], ["Si", 0.1666, 0.6667, 0.5184], ["Si", 0.3331, 0.9997, 0.5192], ["Si", 0.1664, 0.1668, 0.5194], ["Si", 0.3317, 0.4994, 0.5191], ["Si", 0.5004, 0.8336, 0.5194], ["Si", 0.499, 0.333, 0.519], ["Si", 0.6668, 0.6665, 0.519], ["Si", 0.833, 0.9994, 0.5198], ["Si", 0.6668, 0.1669, 0.5191], ["Si", 0.8341, 0.4997, 0.5186], ["Si", 0.9995, 0.8331, 0.5195], ["Si", 0.9993, 0.3332, 0.5192], ["C", 0.1667, 0.5, 0.506], ["C", 0.3333, 0.8333, 0.506], ["C", 0.1667, 1.0, 0.506], ["C", 0.3333, 0.3333, 0.506], ["C", 0.5, 0.6667, 0.506], ["C", 0.5, 0.1667, 0.506], ["C", 0.6667, 0.5, 0.506], ["C", 0.8333, 0.8333, 0.506], ["C", 0.6667, 1.0, 0.506], ["C", 0.8333, 0.3333, 0.506], ["C", 0.0, 0.6667, 0.506], ["C", 0.0, 0.1667, 0.506], ["Si", 0.1667, 0.5, 0.4665], ["Si", 0.3333, 0.8333, 0.4665], ["Si", 0.1667, 1.0, 0.4665], ["Si", 0.3333, 0.3333, 0.4665], ["Si", 0.5, 0.6667, 0.4665], ["Si", 0.5, 0.1667, 0.4665], ["Si", 0.6667, 0.5, 0.4665], ["Si", 0.8333, 0.8333, 0.4665], ["Si", 0.6667, 1.0, 0.4665], ["Si", 0.8333, 0.3333, 0.4665], ["Si", 0.0, 0.6667, 0.4665], ["Si", 0.0, 0.1667, 0.4665], ["C", 0.1667, 0.6667, 0.4534], ["C", 0.3333, 0.0, 0.4534], ["C", 0.1667, 0.1667, 0.4534], ["C", 0.3333, 0.5, 0.4534], ["C", 0.5, 0.8333, 0.4534], ["C", 0.5, 0.3333, 0.4534], ["C", 0.6667, 0.6667, 0.4534], ["C", 0.8333, 0.0, 0.4534], ["C", 0.6667, 0.1667, 0.4534], ["C", 0.8333, 0.5, 0.4534], ["C", 0.0, 0.8333, 0.4534], ["C", 0.0, 0.3333, 0.4534], ["Si", 0.1667, 0.6667, 0.414], ["Si", 0.3333, 0.0, 0.414], ["Si", 0.1667, 0.1667, 0.414], ["Si", 0.3333, 0.5, 0.414], ["Si", 0.5, 0.8333, 0.414], ["Si", 0.5, 0.3333, 0.414], ["Si", 0.6667, 0.6667, 0.414], ["Si", 0.8333, 0.0, 0.414], ["Si", 0.6667, 0.1667, 0.414], ["Si", 0.8333, 0.5, 0.414], ["Si", 0.0, 0.8333, 0.414], ["Si", 0.0, 0.3333, 0.414], ["C", 1.0, 0.5, 0.401], ["C", 0.1667, 0.8333, 0.401], ["C", 0.0, 0.0, 0.401], ["C", 0.1667, 0.3333, 0.401], ["C", 0.3333, 0.6667, 0.401], ["C", 0.3333, 0.1667, 0.401], ["C", 0.5, 0.5, 0.401], ["C", 0.6667, 0.8333, 0.401], ["C", 0.5, 1.0, 0.401], ["C", 0.6667, 0.3333, 0.401], ["C", 0.8333, 0.6667, 0.401], ["C", 0.8333, 0.1667, 0.401], ["Si", 1.0, 0.5, 0.3615], ["Si", 0.1667, 0.8333, 0.3615], ["Si", 0.0, 0.0, 0.3615], ["Si", 0.1667, 0.3333, 0.3615], ["Si", 0.3333, 0.6667, 0.3615], ["Si", 0.3333, 0.1667, 0.3615], ["Si", 0.5, 0.5, 0.3615], ["Si", 0.6667, 0.8333, 0.3615], ["Si", 0.5, 1.0, 0.3615], ["Si", 0.6667, 0.3333, 0.3615], ["Si", 0.8333, 0.6667, 0.3615], ["Si", 0.8333, 0.1667, 0.3615], ["C", 0.1667, 0.6667, 0.3483], ["C", 0.3333, 0.0, 0.3483], ["C", 0.1667, 0.1667, 0.3483], ["C", 0.3333, 0.5, 0.3483], ["C", 0.5, 0.8333, 0.3483], ["C", 0.5, 0.3333, 0.3483], ["C", 0.6667, 0.6667, 0.3483], ["C", 0.8333, 0.0, 0.3483], ["C", 0.6667, 0.1667, 0.3483], ["C", 0.8333, 0.5, 0.3483], ["C", 0.0, 0.8333, 0.3483], ["C", 0.0, 0.3333, 0.3483], ["H", 0.1667, 0.6667, 0.326], ["H", 0.3333, 0.0, 0.326], ["H", 0.1667, 0.1667, 0.326], ["H", 0.3333, 0.5, 0.326], ["H", 0.5, 0.8333, 0.326], ["H", 0.5, 0.3333, 0.326], ["H", 0.6667, 0.6667, 0.326], ["H", 0.8333, 0.0, 0.326], ["H", 0.6667, 0.1667, 0.326], ["H", 0.8333, 0.5, 0.326], ["H", 0.0, 0.8333, 0.326], ["H", 0.0, 0.3333, 0.326], ["Si", 0.0044, 0.5114, 0.9979], ["Si", 0.1688, 0.8421, 0.0022], ["Si", 0.003, 0.0067, 0.9987], ["Si", 0.1664, 0.3361, 0.0005], ["Si", 0.3297, 0.672, 0.0032], ["Si", 0.3311, 0.1712, 0.9994], ["Si", 0.4974, 0.5079, 0.9996], ["Si", 0.6638, 0.8355, 0.0007], ["Si", 0.5002, 0.005, 0.0005], ["Si", 0.6678, 0.3323, 0.9974], ["Si", 0.8257, 0.6622, 0.9988], ["Si", 0.8296, 0.169, 0.9983], ["C", 0.1648, 0.6718, 0.0143], ["C", 0.3365, 0.0087, 0.0139], ["C", 0.1663, 0.1697, 0.0141], ["C", 0.3308, 0.5031, 0.014], ["C", 0.4993, 0.8382, 0.0143], ["C", 0.5022, 0.3392, 0.0105], ["C", 0.6648, 0.6695, 0.0135], ["C", 0.8336, 0.0036, 0.0115], ["C", 0.6669, 0.1701, 0.0134], ["C", 0.8325, 0.4993, 0.0117], ["C", 0.9949, 0.8346, 0.0119], ["C", 0.9984, 0.338, 0.011], ["Si", 0.1657, 0.6669, 0.0531], ["Si", 0.3343, 0.0021, 0.0528], ["Si", 0.1665, 0.1667, 0.0527], ["Si", 0.333, 0.5, 0.0529], ["Si", 0.5001, 0.8346, 0.0531], ["Si", 0.5009, 0.3345, 0.0515], ["Si", 0.6665, 0.667, 0.0525], ["Si", 0.8337, 0.0008, 0.0518], ["Si", 0.667, 0.1678, 0.0524], ["Si", 0.833, 0.4992, 0.0517], ["Si", 0.9983, 0.8335, 0.0519], ["Si", 0.9992, 0.3342, 0.0516], ["C", 0.1667, 0.5, 0.0655], ["C", 0.3333, 0.8333, 0.0655], ["C", 0.1667, 1.0, 0.0655], ["C", 0.3333, 0.3333, 0.0655], ["C", 0.5, 0.6667, 0.0655], ["C", 0.5, 0.1667, 0.0655], ["C", 0.6667, 0.5, 0.0655], ["C", 0.8333, 0.8333, 0.0655], ["C", 0.6667, 1.0, 0.0655], ["C", 0.8333, 0.3333, 0.0655], ["C", 0.0, 0.6667, 0.0655], ["C", 0.0, 0.1667, 0.0655], ["Si", 0.1667, 0.5, 0.105], ["Si", 0.3333, 0.8333, 0.105], ["Si", 0.1667, 1.0, 0.105], ["Si", 0.3333, 0.3333, 0.105], ["Si", 0.5, 0.6667, 0.105], ["Si", 0.5, 0.1667, 0.105], ["Si", 0.6667, 0.5, 0.105], ["Si", 0.8333, 0.8333, 0.105], ["Si", 0.6667, 1.0, 0.105], ["Si", 0.8333, 0.3333, 0.105], ["Si", 0.0, 0.6667, 0.105], ["Si", 0.0, 0.1667, 0.105], ["C", 0.1667, 0.6667, 0.1182], ["C", 0.3333, 0.0, 0.1182], ["C", 0.1667, 0.1667, 0.1182], ["C", 0.3333, 0.5, 0.1182], ["C", 0.5, 0.8333, 0.1182], ["C", 0.5, 0.3333, 0.1182], ["C", 0.6667, 0.6667, 0.1182], ["C", 0.8333, 0.0, 0.1182], ["C", 0.6667, 0.1667, 0.1182], ["C", 0.8333, 0.5, 0.1182], ["C", 0.0, 0.8333, 0.1182], ["C", 0.0, 0.3333, 0.1182], ["Si", 0.1667, 0.6667, 0.1575], ["Si", 0.3333, 0.0, 0.1575], ["Si", 0.1667, 0.1667, 0.1575], ["Si", 0.3333, 0.5, 0.1575], ["Si", 0.5, 0.8333, 0.1575], ["Si", 0.5, 0.3333, 0.1575], ["Si", 0.6667, 0.6667, 0.1575], ["Si", 0.8333, 0.0, 0.1575], ["Si", 0.6667, 0.1667, 0.1575], ["Si", 0.8333, 0.5, 0.1575], ["Si", 0.0, 0.8333, 0.1575], ["Si", 0.0, 0.3333, 0.1575], ["C", 1.0, 0.5, 0.1706], ["C", 0.1667, 0.8333, 0.1706], ["C", 0.0, 0.0, 0.1706], ["C", 0.1667, 0.3333, 0.1706], ["C", 0.3333, 0.6667, 0.1706], ["C", 0.3333, 0.1667, 0.1706], ["C", 0.5, 0.5, 0.1706], ["C", 0.6667, 0.8333, 0.1706], ["C", 0.5, 1.0, 0.1706], ["C", 0.6667, 0.3333, 0.1706], ["C", 0.8333, 0.6667, 0.1706], ["C", 0.8333, 0.1667, 0.1706], ["Si", 1.0, 0.5, 0.21], ["Si", 0.1667, 0.8333, 0.21], ["Si", 0.0, 0.0, 0.21], ["Si", 0.1667, 0.3333, 0.21], ["Si", 0.3333, 0.6667, 0.21], ["Si", 0.3333, 0.1667, 0.21], ["Si", 0.5, 0.5, 0.21], ["Si", 0.6667, 0.8333, 0.21], ["Si", 0.5, 1.0, 0.21], ["Si", 0.6667, 0.3333, 0.21], ["Si", 0.8333, 0.6667, 0.21], ["Si", 0.8333, 0.1667, 0.21], ["C", 0.1667, 0.6667, 0.2232], ["C", 0.3333, 0.0, 0.2232], ["C", 0.1667, 0.1667, 0.2232], ["C", 0.3333, 0.5, 0.2232], ["C", 0.5, 0.8333, 0.2232], ["C", 0.5, 0.3333, 0.2232], ["C", 0.6667, 0.6667, 0.2232], ["C", 0.8333, 0.0, 0.2232], ["C", 0.6667, 0.1667, 0.2232], ["C", 0.8333, 0.5, 0.2232], ["C", 0.0, 0.8333, 0.2232], ["C", 0.0, 0.3333, 0.2232], ["H", 0.1667, 0.6667, 0.2455], ["H", 0.3333, 0.0, 0.2455], ["H", 0.1667, 0.1667, 0.2455], ["H", 0.3333, 0.5, 0.2455], ["H", 0.5, 0.8333, 0.2455], ["H", 0.5, 0.3333, 0.2455], ["H", 0.6667, 0.6667, 0.2455], ["H", 0.8333, 0.0, 0.2455], ["H", 0.6667, 0.1667, 0.2455], ["H", 0.8333, 0.5, 0.2455], ["H", 0.0, 0.8333, 0.2455], ["H", 0.0, 0.3333, 0.2455], ["O", 0.8259, 0.1683, 0.606], ["O", 0.8123, 0.5661, 0.8576], ["O", 0.6055, 0.1771, 0.6951], ["Si", 0.1728, 0.6713, 0.619], ["O", 0.8239, 0.4224, 0.8142], ["O", 0.6418, 0.1175, 0.9164], ["O", 0.6639, 0.4795, 0.6987], ["Si", 0.6575, 0.1486, 0.9496], ["O", 0.9995, 0.861, 0.6588], ["Sn", 0.1537, 0.0256, 0.6382], ["O", 0.9007, 0.2733, 0.6654], ["O", 0.7897, 0.6315, 0.966], ["Si", 0.0132, 0.4672, 0.8919], ["Si", 0.4513, 0.8788, 0.7655], ["O", 0.3367, 0.6797, 0.9687], ["O", 0.7531, 0.0676, 0.7175], ["O", 0.1985, 0.9846, 0.8203], ["Si", 0.4814, 0.6816, 0.9554], ["O", 0.6121, 0.6004, 0.7477], ["Sn", 0.5863, 0.3641, 0.8033], ["O", 0.8526, 0.0084, 0.6597], ["O", 0.6943, 0.3758, 0.7641], ["O", 0.0297, 0.4637, 0.7598], ["Si", 0.173, 0.1839, 0.9525], ["O", 0.0027, 0.0274, 0.7026], ["Sn", 0.138, 0.8193, 0.7418], ["O", 0.5169, 0.0201, 0.9663], ["O", 0.6335, 0.8174, 0.9669], ["O", 0.6498, 0.7946, 0.6065], ["O", 0.191, 0.8672, 0.9695], ["O", 0.7717, 0.7756, 0.6932], ["Sn", 0.3739, 0.4154, 0.8485], ["O", 0.3233, 0.0052, 0.6523], ["Si", 0.2531, 0.8083, 0.8864], ["O", 0.4855, 0.8954, 0.6923], ["O", 0.0109, 0.0101, 0.6068], ["O", 0.4014, 0.8435, 0.8708], ["O", 0.5998, 0.3295, 0.6508], ["O", 0.6644, 0.5886, 0.6429], ["O", 0.2809, 0.8249, 0.7685], ["O", 0.8797, 0.4444, 0.7153], ["O", 0.5098, 0.012, 0.606], ["O", 0.4864, 0.6593, 0.6527], ["O", 0.6686, 0.3051, 0.9621], ["O", 0.9375, 0.6816, 0.7518], ["Sn", 0.5648, 0.6622, 0.8953], ["Sn", 0.9377, 0.1675, 0.6973], ["Si", 0.9066, 0.9111, 0.6782], ["O", 0.1244, 0.2393, 0.7872], ["O", 0.1238, 0.9868, 0.7555], ["O", 0.0675, 0.3554, 0.9005], ["Sn", 0.7527, 0.5425, 0.7368], ["O", 0.8732, 0.4347, 0.9101], ["Si", 0.5662, 0.6472, 0.6254], ["O", 0.3127, 0.178, 0.9654], ["O", 0.0312, 0.5295, 0.605], ["O", 0.2982, 0.8822, 0.9168], ["O", 0.1846, 0.251, 0.8632], ["O", 0.3557, 0.4672, 0.8894], ["O", 0.3146, 0.6735, 0.6046], ["O", 0.1885, 0.68, 0.652], ["Si", 0.4664, 0.6066, 0.7423], ["Sn", 0.6003, 0.9888, 0.8826], ["O", 0.1382, 0.3259, 0.6058], ["O", 0.9911, 0.7377, 0.9218], ["Sn", 0.1489, 0.7271, 0.9407], ["O", 0.0279, 0.0388, 0.9647], ["O", 0.1608, 0.6488, 0.7166], ["O", 0.4829, 0.5358, 0.966], ["O", 0.326, 0.4793, 0.7587], ["Si", 0.0802, 0.8465, 0.8378], ["O", 0.1533, 0.8502, 0.8678], ["Sn", 0.1869, 0.0918, 0.7889], ["O", 0.4853, 0.5098, 0.6041], ["Sn", 0.851, 0.3384, 0.779], ["O", 0.9308, 0.8572, 0.8377], ["O", 0.6942, 0.8746, 0.8887], ["O", 0.6725, 0.5791, 0.8009], ["O", 0.0221, 0.5434, 0.9641], ["O", 0.5462, 0.1647, 0.8042], ["O", 0.8622, 0.5079, 0.6498], ["Si", 0.6263, 0.075, 0.8118], ["O", 0.2061, 0.9133, 0.7054], ["O", 0.8038, 0.1601, 0.9641], ["O", 0.8206, 0.6263, 0.6046], ["O", 0.5083, 0.3481, 0.8417], ["O", 0.6427, 0.5447, 0.9094], ["Sn", 0.4915, 0.1517, 0.6297], ["O", 0.4317, 0.5809, 0.7091], ["Si", 0.0453, 0.4809, 0.7254], ["Sn", 0.2804, 0.8154, 0.683], ["O", 0.4563, 0.6981, 0.9236], ["O", 0.5279, 0.9193, 0.7964], ["O", 0.4841, 0.7579, 0.7527], ["O", 0.6676, 0.3495, 0.6043], ["O", 0.187, 0.2103, 0.9193], ["Sn", 0.7426, 0.6774, 0.8361], ["O", 0.5191, 0.0142, 0.7431], ["O", 0.0744, 0.3561, 0.7141], ["O", 0.1421, 0.192, 0.6532], ["O", 0.3306, 0.1568, 0.6065], ["O", 0.5564, 0.6339, 0.8538], ["Sn", 0.5853, 0.61, 0.6835], ["O", 0.0391, 0.6871, 0.8247], ["O", 0.3211, 0.4796, 0.8143], ["O", 0.171, 0.3239, 0.9665], ["O", 0.1547, 0.6322, 0.8975], ["O", 0.6577, 0.0742, 0.8452], ["O", 0.3795, 0.2928, 0.7866], ["Si", 0.1927, 0.3155, 0.8942], ["Sn", 0.8101, 0.563, 0.9285], ["Si", 0.9193, 0.5338, 0.839], ["O", 0.784, 0.1497, 0.795], ["Si", 0.285, 0.3841, 0.7863], ["O", 0.167, 0.8145, 0.6056], ["Sn", 0.9759, 0.1894, 0.6331], ["Si", 0.5906, 0.0376, 0.7119], ["O", 0.9886, 0.4601, 0.8584], ["Sn", 0.7636, 0.3605, 0.6797], ["Si", 0.738, 0.4937, 0.6287]]}, "structure_after_r2scan": {"lattice_angstrom": [[9.228, 5.328, 0.0], [-9.228, 5.328, 0.0], [0.0, 0.0, 47.949]], "sites_fractional": [["Si", 0.0056, 0.5015, 0.5709], ["Si", 0.1669, 0.8301, 0.5707], ["Si", 0.0012, 0.9986, 0.5722], ["Si", 0.161, 0.3304, 0.5728], ["Si", 0.3319, 0.6663, 0.5706], ["Si", 0.3318, 0.1636, 0.5713], ["Si", 0.4953, 0.4987, 0.5705], ["Si", 0.6655, 0.8244, 0.573], ["Si", 0.5026, 0.9994, 0.5715], ["Si", 0.67, 0.3368, 0.5698], ["Si", 0.833, 0.6585, 0.5714], ["Si", 0.8328, 0.1655, 0.5725], ["C", 0.1679, 0.6673, 0.5568], ["C", 0.3337, 0.9981, 0.5587], ["C", 0.1669, 0.1656, 0.5589], ["C", 0.329, 0.4976, 0.5585], ["C", 0.5026, 0.8321, 0.5592], ["C", 0.4985, 0.3318, 0.5588], ["C", 0.6673, 0.6623, 0.5582], ["C", 0.8318, 0.9959, 0.5601], ["C", 0.6671, 0.1671, 0.5587], ["C", 0.8371, 0.498, 0.5574], ["C", 0.9991, 0.8306, 0.5595], ["C", 0.9977, 0.3315, 0.5584], ["Si", 0.1668, 0.6667, 0.5183], ["Si", 0.3332, 0.9994, 0.5191], ["Si", 0.1668, 0.1667, 0.5194], ["Si", 0.3317, 0.4992, 0.5191], ["Si", 0.5008, 0.8332, 0.5194], ["Si", 0.4992, 0.3329, 0.519], ["Si", 0.667, 0.6662, 0.5191], ["Si", 0.8329, 0.9989, 0.5198], ["Si", 0.6672, 0.1669, 0.5191], ["Si", 0.8343, 0.4995, 0.5185], ["Si", 0.9996, 0.8328, 0.5194], ["Si", 0.9994, 0.3331, 0.5192], ["C", 0.1667, 0.5, 0.506], ["C", 0.3333, 0.8333, 0.506], ["C", 0.1667, 1.0, 0.506], ["C", 0.3333, 0.3333, 0.506], ["C", 0.5, 0.6667, 0.506], ["C", 0.5, 0.1667, 0.506], ["C", 0.6667, 0.5, 0.506], ["C", 0.8333, 0.8333, 0.506], ["C", 0.6667, 1.0, 0.506], ["C", 0.8333, 0.3333, 0.506], ["C", 0.0, 0.6667, 0.506], ["C", 0.0, 0.1667, 0.506], ["Si", 0.1667, 0.5, 0.4665], ["Si", 0.3333, 0.8333, 0.4665], ["Si", 0.1667, 1.0, 0.4665], ["Si", 0.3333, 0.3333, 0.4665], ["Si", 0.5, 0.6667, 0.4665], ["Si", 0.5, 0.1667, 0.4665], ["Si", 0.6667, 0.5, 0.4665], ["Si", 0.8333, 0.8333, 0.4665], ["Si", 0.6667, 1.0, 0.4665], ["Si", 0.8333, 0.3333, 0.4665], ["Si", 0.0, 0.6667, 0.4665], ["Si", 0.0, 0.1667, 0.4665], ["C", 0.1667, 0.6667, 0.4534], ["C", 0.3333, 0.0, 0.4534], ["C", 0.1667, 0.1667, 0.4534], ["C", 0.3333, 0.5, 0.4534], ["C", 0.5, 0.8333, 0.4534], ["C", 0.5, 0.3333, 0.4534], ["C", 0.6667, 0.6667, 0.4534], ["C", 0.8333, 0.0, 0.4534], ["C", 0.6667, 0.1667, 0.4534], ["C", 0.8333, 0.5, 0.4534], ["C", 0.0, 0.8333, 0.4534], ["C", 0.0, 0.3333, 0.4534], ["Si", 0.1667, 0.6667, 0.414], ["Si", 0.3333, 0.0, 0.414], ["Si", 0.1667, 0.1667, 0.414], ["Si", 0.3333, 0.5, 0.414], ["Si", 0.5, 0.8333, 0.414], ["Si", 0.5, 0.3333, 0.414], ["Si", 0.6667, 0.6667, 0.414], ["Si", 0.8333, 0.0, 0.414], ["Si", 0.6667, 0.1667, 0.414], ["Si", 0.8333, 0.5, 0.414], ["Si", 0.0, 0.8333, 0.414], ["Si", 0.0, 0.3333, 0.414], ["C", 1.0, 0.5, 0.401], ["C", 0.1667, 0.8333, 0.401], ["C", 0.0, 0.0, 0.401], ["C", 0.1667, 0.3333, 0.401], ["C", 0.3333, 0.6667, 0.401], ["C", 0.3333, 0.1667, 0.401], ["C", 0.5, 0.5, 0.401], ["C", 0.6667, 0.8333, 0.401], ["C", 0.5, 1.0, 0.401], ["C", 0.6667, 0.3333, 0.401], ["C", 0.8333, 0.6667, 0.401], ["C", 0.8333, 0.1667, 0.401], ["Si", 1.0, 0.5, 0.3615], ["Si", 0.1667, 0.8333, 0.3615], ["Si", 0.0, 0.0, 0.3615], ["Si", 0.1667, 0.3333, 0.3615], ["Si", 0.3333, 0.6667, 0.3615], ["Si", 0.3333, 0.1667, 0.3615], ["Si", 0.5, 0.5, 0.3615], ["Si", 0.6667, 0.8333, 0.3615], ["Si", 0.5, 1.0, 0.3615], ["Si", 0.6667, 0.3333, 0.3615], ["Si", 0.8333, 0.6667, 0.3615], ["Si", 0.8333, 0.1667, 0.3615], ["C", 0.1667, 0.6667, 0.3483], ["C", 0.3333, 0.0, 0.3483], ["C", 0.1667, 0.1667, 0.3483], ["C", 0.3333, 0.5, 0.3483], ["C", 0.5, 0.8333, 0.3483], ["C", 0.5, 0.3333, 0.3483], ["C", 0.6667, 0.6667, 0.3483], ["C", 0.8333, 0.0, 0.3483], ["C", 0.6667, 0.1667, 0.3483], ["C", 0.8333, 0.5, 0.3483], ["C", 0.0, 0.8333, 0.3483], ["C", 0.0, 0.3333, 0.3483], ["H", 0.1667, 0.6667, 0.326], ["H", 0.3333, 0.0, 0.326], ["H", 0.1667, 0.1667, 0.326], ["H", 0.3333, 0.5, 0.326], ["H", 0.5, 0.8333, 0.326], ["H", 0.5, 0.3333, 0.326], ["H", 0.6667, 0.6667, 0.326], ["H", 0.8333, 0.0, 0.326], ["H", 0.6667, 0.1667, 0.326], ["H", 0.8333, 0.5, 0.326], ["H", 0.0, 0.8333, 0.326], ["H", 0.0, 0.3333, 0.326], ["Si", 0.0034, 0.5066, 0.9989], ["Si", 0.1687, 0.8393, 0.0019], ["Si", 0.0029, 0.0026, 0.9994], ["Si", 0.1667, 0.3323, 0.0003], ["Si", 0.3302, 0.6693, 0.0027], ["Si", 0.3321, 0.1681, 0.0003], ["Si", 0.4985, 0.5053, 0.9998], ["Si", 0.6634, 0.8327, 0.0007], ["Si", 0.5009, 0.0037, 0.0006], ["Si", 0.6702, 0.3313, 0.9977], ["Si", 0.8271, 0.6605, 0.9992], ["Si", 0.8312, 0.1659, 0.999], ["C", 0.1656, 0.6693, 0.014], ["C", 0.3364, 0.0054, 0.0139], ["C", 0.1667, 0.1674, 0.0144], ["C", 0.3307, 0.5005, 0.0137], ["C", 0.4989, 0.8361, 0.0139], ["C", 0.5036, 0.337, 0.0105], ["C", 0.6657, 0.6678, 0.0135], ["C", 0.8334, 0.0003, 0.0117], ["C", 0.6679, 0.1686, 0.0134], ["C", 0.8332, 0.4972, 0.0123], ["C", 0.9959, 0.8321, 0.0123], ["C", 0.9995, 0.335, 0.0112], ["Si", 0.1661, 0.6666, 0.053], ["Si", 0.3342, 0.0014, 0.0528], ["Si", 0.1665, 0.1664, 0.0529], ["Si", 0.3327, 0.4996, 0.0528], ["Si", 0.4998, 0.8341, 0.0529], ["Si", 0.5014, 0.3343, 0.0516], ["Si", 0.6666, 0.6668, 0.0525], ["Si", 0.8335, 0.9999, 0.0519], ["Si", 0.6671, 0.1676, 0.0524], ["Si", 0.833, 0.4987, 0.0519], ["Si", 0.9985, 0.833, 0.052], ["Si", 0.9995, 0.3336, 0.0517], ["C", 0.1667, 0.5, 0.0655], ["C", 0.3333, 0.8333, 0.0655], ["C", 0.1667, 1.0, 0.0655], ["C", 0.3333, 0.3333, 0.0655], ["C", 0.5, 0.6667, 0.0655], ["C", 0.5, 0.1667, 0.0655], ["C", 0.6667, 0.5, 0.0655], ["C", 0.8333, 0.8333, 0.0655], ["C", 0.6667, 1.0, 0.0655], ["C", 0.8333, 0.3333, 0.0655], ["C", 0.0, 0.6667, 0.0655], ["C", 0.0, 0.1667, 0.0655], ["Si", 0.1667, 0.5, 0.105], ["Si", 0.3333, 0.8333, 0.105], ["Si", 0.1667, 1.0, 0.105], ["Si", 0.3333, 0.3333, 0.105], ["Si", 0.5, 0.6667, 0.105], ["Si", 0.5, 0.1667, 0.105], ["Si", 0.6667, 0.5, 0.105], ["Si", 0.8333, 0.8333, 0.105], ["Si", 0.6667, 1.0, 0.105], ["Si", 0.8333, 0.3333, 0.105], ["Si", 0.0, 0.6667, 0.105], ["Si", 0.0, 0.1667, 0.105], ["C", 0.1667, 0.6667, 0.1182], ["C", 0.3333, 0.0, 0.1182], ["C", 0.1667, 0.1667, 0.1182], ["C", 0.3333, 0.5, 0.1182], ["C", 0.5, 0.8333, 0.1182], ["C", 0.5, 0.3333, 0.1182], ["C", 0.6667, 0.6667, 0.1182], ["C", 0.8333, 0.0, 0.1182], ["C", 0.6667, 0.1667, 0.1182], ["C", 0.8333, 0.5, 0.1182], ["C", 0.0, 0.8333, 0.1182], ["C", 0.0, 0.3333, 0.1182], ["Si", 0.1667, 0.6667, 0.1575], ["Si", 0.3333, 0.0, 0.1575], ["Si", 0.1667, 0.1667, 0.1575], ["Si", 0.3333, 0.5, 0.1575], ["Si", 0.5, 0.8333, 0.1575], ["Si", 0.5, 0.3333, 0.1575], ["Si", 0.6667, 0.6667, 0.1575], ["Si", 0.8333, 0.0, 0.1575], ["Si", 0.6667, 0.1667, 0.1575], ["Si", 0.8333, 0.5, 0.1575], ["Si", 0.0, 0.8333, 0.1575], ["Si", 0.0, 0.3333, 0.1575], ["C", 1.0, 0.5, 0.1706], ["C", 0.1667, 0.8333, 0.1706], ["C", 0.0, 0.0, 0.1706], ["C", 0.1667, 0.3333, 0.1706], ["C", 0.3333, 0.6667, 0.1706], ["C", 0.3333, 0.1667, 0.1706], ["C", 0.5, 0.5, 0.1706], ["C", 0.6667, 0.8333, 0.1706], ["C", 0.5, 1.0, 0.1706], ["C", 0.6667, 0.3333, 0.1706], ["C", 0.8333, 0.6667, 0.1706], ["C", 0.8333, 0.1667, 0.1706], ["Si", 1.0, 0.5, 0.21], ["Si", 0.1667, 0.8333, 0.21], ["Si", 0.0, 0.0, 0.21], ["Si", 0.1667, 0.3333, 0.21], ["Si", 0.3333, 0.6667, 0.21], ["Si", 0.3333, 0.1667, 0.21], ["Si", 0.5, 0.5, 0.21], ["Si", 0.6667, 0.8333, 0.21], ["Si", 0.5, 1.0, 0.21], ["Si", 0.6667, 0.3333, 0.21], ["Si", 0.8333, 0.6667, 0.21], ["Si", 0.8333, 0.1667, 0.21], ["C", 0.1667, 0.6667, 0.2232], ["C", 0.3333, 0.0, 0.2232], ["C", 0.1667, 0.1667, 0.2232], ["C", 0.3333, 0.5, 0.2232], ["C", 0.5, 0.8333, 0.2232], ["C", 0.5, 0.3333, 0.2232], ["C", 0.6667, 0.6667, 0.2232], ["C", 0.8333, 0.0, 0.2232], ["C", 0.6667, 0.1667, 0.2232], ["C", 0.8333, 0.5, 0.2232], ["C", 0.0, 0.8333, 0.2232], ["C", 0.0, 0.3333, 0.2232], ["H", 0.1667, 0.6667, 0.2455], ["H", 0.3333, 0.0, 0.2455], ["H", 0.1667, 0.1667, 0.2455], ["H", 0.3333, 0.5, 0.2455], ["H", 0.5, 0.8333, 0.2455], ["H", 0.5, 0.3333, 0.2455], ["H", 0.6667, 0.6667, 0.2455], ["H", 0.8333, 0.0, 0.2455], ["H", 0.6667, 0.1667, 0.2455], ["H", 0.8333, 0.5, 0.2455], ["H", 0.0, 0.8333, 0.2455], ["H", 0.0, 0.3333, 0.2455], ["O", 0.8287, 0.1634, 0.6064], ["O", 0.8285, 0.5354, 0.8582], ["O", 0.6203, 0.1723, 0.6994], ["Si", 0.1753, 0.6716, 0.6188], ["O", 0.844, 0.3923, 0.8152], ["O", 0.6517, 0.0988, 0.9167], ["O", 0.6848, 0.4696, 0.6992], ["Si", 0.6645, 0.1418, 0.9494], ["O", 0.0102, 0.8501, 0.6575], ["Sn", 0.1579, 0.0153, 0.6362], ["O", 0.9077, 0.2606, 0.6652], ["O", 0.7941, 0.6269, 0.9664], ["Si", 0.0291, 0.4456, 0.8935], ["Si", 0.4694, 0.851, 0.7666], ["O", 0.3359, 0.6748, 0.9675], ["O", 0.7705, 0.0575, 0.7181], ["O", 0.2174, 0.9592, 0.8213], ["Si", 0.4827, 0.6755, 0.955], ["O", 0.6253, 0.5684, 0.7498], ["Sn", 0.6069, 0.3363, 0.8052], ["O", 0.8625, 0.9964, 0.6594], ["O", 0.7108, 0.3488, 0.7655], ["O", 0.0358, 0.4234, 0.7606], ["Si", 0.1744, 0.1724, 0.9533], ["O", 0.0131, 0.0113, 0.7022], ["Sn", 0.1558, 0.7831, 0.7425], ["O", 0.5202, 0.0234, 0.9664], ["O", 0.6309, 0.8137, 0.9668], ["O", 0.6524, 0.7895, 0.6071], ["O", 0.1881, 0.8589, 0.9691], ["O", 0.7823, 0.7623, 0.6924], ["Sn", 0.396, 0.3886, 0.8503], ["O", 0.3323, 0.0042, 0.6522], ["Si", 0.2704, 0.7829, 0.8877], ["O", 0.5032, 0.8939, 0.6918], ["O", 0.0109, 0.0062, 0.6066], ["O", 0.4193, 0.8186, 0.8724], ["O", 0.6059, 0.3116, 0.6527], ["O", 0.6664, 0.573, 0.6426], ["O", 0.2999, 0.7984, 0.7703], ["O", 0.8923, 0.4233, 0.7159], ["O", 0.5109, 0.0062, 0.6057], ["O", 0.4991, 0.6529, 0.6543], ["O", 0.6831, 0.3084, 0.9611], ["O", 0.9509, 0.6624, 0.7529], ["Sn", 0.5834, 0.6329, 0.8983], ["Sn", 0.9496, 0.1523, 0.6962], ["Si", 0.917, 0.8975, 0.6776], ["O", 0.1488, 0.2091, 0.7888], ["O", 0.1511, 0.9585, 0.7557], ["O", 0.0852, 0.3346, 0.9012], ["Sn", 0.7692, 0.5165, 0.7381], ["O", 0.8881, 0.4075, 0.9116], ["Si", 0.5712, 0.6415, 0.626], ["O", 0.3154, 0.1714, 0.9664], ["O", 0.0337, 0.5304, 0.6049], ["O", 0.3113, 0.8627, 0.9175], ["O", 0.2032, 0.2282, 0.864], ["O", 0.3742, 0.4406, 0.8911], ["O", 0.3167, 0.6742, 0.6045], ["O", 0.1965, 0.6834, 0.6518], ["Si", 0.482, 0.5779, 0.7435], ["Sn", 0.6173, 0.9609, 0.8846], ["O", 0.141, 0.323, 0.606], ["O", 0.9918, 0.7044, 0.9217], ["Sn", 0.157, 0.7163, 0.9415], ["O", 0.0285, 0.0297, 0.9654], ["O", 0.1731, 0.6221, 0.7206], ["O", 0.4839, 0.5315, 0.9662], ["O", 0.3421, 0.4523, 0.7603], ["Si", 0.0989, 0.8198, 0.8385], ["O", 0.171, 0.8217, 0.8682], ["Sn", 0.2143, 0.0642, 0.7888], ["O", 0.4864, 0.5072, 0.6044], ["Sn", 0.8595, 0.2997, 0.7799], ["O", 0.95, 0.8313, 0.8391], ["O", 0.7109, 0.8464, 0.8911], ["O", 0.6891, 0.5501, 0.8032], ["O", 0.0161, 0.533, 0.9647], ["O", 0.571, 0.1376, 0.8055], ["O", 0.8689, 0.4979, 0.65], ["Si", 0.645, 0.042, 0.8135], ["O", 0.2133, 0.8887, 0.7066], ["O", 0.8077, 0.1544, 0.9648], ["O", 0.8302, 0.6283, 0.6047], ["O", 0.5218, 0.3116, 0.843], ["O", 0.6585, 0.5142, 0.9122], ["Sn", 0.4996, 0.1497, 0.6286], ["O", 0.4464, 0.5509, 0.7104], ["Si", 0.056, 0.4548, 0.7266], ["Sn", 0.3062, 0.8337, 0.6795], ["O", 0.4659, 0.6819, 0.9225], ["O", 0.5456, 0.8888, 0.7975], ["O", 0.5023, 0.7315, 0.753], ["O", 0.6708, 0.3504, 0.6047], ["O", 0.1941, 0.186, 0.9201], ["Sn", 0.7628, 0.6523, 0.838], ["O", 0.5363, 0.9895, 0.7448], ["O", 0.0896, 0.3373, 0.713], ["O", 0.1482, 0.1809, 0.6525], ["O", 0.3339, 0.1522, 0.6066], ["O", 0.578, 0.6048, 0.8565], ["Sn", 0.5987, 0.5927, 0.6838], ["O", 0.0549, 0.6606, 0.825], ["O", 0.345, 0.4514, 0.8157], ["O", 0.171, 0.314, 0.9662], ["O", 0.1706, 0.6099, 0.8995], ["O", 0.6755, 0.0392, 0.8467], ["O", 0.4042, 0.2668, 0.787], ["Si", 0.2079, 0.2926, 0.8948], ["Sn", 0.8208, 0.5259, 0.9334], ["Si", 0.9385, 0.5072, 0.8397], ["O", 0.8038, 0.116, 0.7968], ["Si", 0.3073, 0.3562, 0.7877], ["O", 0.1687, 0.8166, 0.6058], ["Sn", 0.9817, 0.1795, 0.6323], ["Si", 0.6073, 0.028, 0.7135], ["O", 0.0104, 0.4396, 0.8597], ["Sn", 0.7729, 0.3468, 0.6799], ["Si", 0.7534, 0.4945, 0.6282]]}, "definitions": "The barrier for holes is the channel's valence edge less the insulator's, and that for electrons is the insulator's conduction edge less the channel's. By our own rule, the glass's valence edge passes over one filled level for every 20 anions, which in oxides usually puts it 0.2 to 0.7 eV under the highest, and with nitrogen can put it further. Its conduction edge passes over up to as many empty levels that are spread over fewer than ten atoms.", "run_times": ["r²SCAN and HSE06 on the channel's crystal (8 atoms): 8 s on 16 vCPUs (Intel Xeon).", "melt, quench and vibrations of the glass with PET-MAD, 6 runs (114 atoms): 2,376 to 2,597 s each on 4 vCPUs (AMD EPYC).", "r²SCAN relaxation of the glass in the DFT code, 6 runs (114 atoms): 171 to 1,532 s each on 16 vCPUs (AMD EPYC, Intel Xeon).", "levels of the glass in the DFT code, once with HSE06 and twice with dielectric-dependent PBE0, 6 runs (114 atoms): 334 to 746 s each on 16 vCPUs (AMD EPYC, Intel Xeon).", "melt and quench of the insulator on the channel with PET-MAD, 10 runs (288 atoms): 1,012 to 2,187 s each on 16 vCPUs (AMD EPYC, Intel Xeon).", "r²SCAN relaxation of the stack in the DFT code, 10 runs (384 atoms): 265 to 891 s each on 16 vCPUs (AMD EPYC, Intel Xeon)."]}